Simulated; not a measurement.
{"formula": "MgInGaSe4", "space_group": "I-4", "property": "Seebeck coefficient against doping and temperature", "of": {"carriers": "holes"}, "method": {"name": "Boltzmann equation at a constant relaxation time, on r²SCAN's bands with spin–orbit coupling and without rVV10", "program": "The DFT code and BoltzTraP2 26.3.1", "known_error": "In our only tests with gaps over 1 eV in r²SCAN, on three oxides and TiCoSb, whose gaps reach 2.2 eV, it fell short of all 14 measured coefficients, typically by a third."}, "notes": ["BoltzTraP2 interpolated the bands from 208 k-points that symmetry leaves distinct, and misses further points near the edges by about 2 meV.", "Each mass is that of one parabolic band with as many holes and the same conductivity or Seebeck coefficient.", "The values without an axis are for grains of all orientations side by side.", "While one sign of carrier conducts, the coefficient depends on how the relaxation time changes with energy, and not on its length. The second set of values has scattering in proportion to the density of states, which in doped crystals missed measurements by more, nearly always falling short, and sometimes had the wrong sign.", "Doping only moves the Fermi level in the static crystal's bands, which is crude at 10²¹ per cm³. Phonon drag and polarons are left out, and whether the crystal can be so doped or so heated isn't calculated.", "The remaining notes are on the crystal's structure and ground state.", "The gap in r²SCAN+rVV10 is typically 20 to 30% too narrow, by our tests."], "caution": "Some of these results are doubtful; see the notes after them.", "values": {"net_doping_per_cm3": [1e+18, 1e+19, 1e+20, 1e+21], "seebeck_coefficient_microvolt_per_K": {"300 K": [610, 413, 224, 83], "600 K": [715, 517, 322, 148], "900 K": [774, 576, 379, 192]}, "seebeck_coefficient_with_scattering_by_density_of_states_microvolt_per_K": {"300 K": [539, 343, 160, 21], "600 K": [637, 439, 245, 75], "900 K": [703, 505, 308, 130]}, "seebeck_coefficient_by_axis_microvolt_per_K": {"a": {"300 K": [607, 410, 220, 76], "600 K": [706, 508, 312, 137], "900 K": [763, 565, 368, 182]}, "c": {"300 K": [617, 419, 230, 95], "600 K": [732, 534, 339, 166], "900 K": [790, 592, 395, 206]}}, "conductivity_over_relaxation_time_1e18_per_ohm_m_s": {"300 K": [0.019, 0.19, 1.9, 16], "600 K": [0.016, 0.16, 1.6, 13], "900 K": [0.013, 0.13, 1.2, 11]}, "conductivity_over_relaxation_time_by_axis_1e18_per_ohm_m_s": {"a": {"300 K": [0.019, 0.19, 1.9, 15], "600 K": [0.015, 0.15, 1.5, 12], "900 K": [0.011, 0.11, 1.1, 9.7]}, "c": {"300 K": [0.02, 0.2, 2.0, 18], "600 K": [0.018, 0.18, 1.7, 16], "900 K": [0.015, 0.15, 1.5, 14]}}, "fermi_level_below_the_valence_band_top_eV": {"300 K": [-0.11, -0.05, 0.01, 0.13], "600 K": [-0.3, -0.18, -0.05, 0.1], "900 K": [-0.51, -0.33, -0.15, 0.05]}, "conductivity_mass_in_electron_masses": {"300 K": [1.4, 1.5, 1.5, 1.7], "600 K": [1.8, 1.8, 1.8, 2.1], "900 K": [2.2, 2.2, 2.3, 2.5]}, "seebeck_mass_in_electron_masses": {"300 K": [2.5, 2.5, 2.5, 2.9], "600 K": [2.8, 2.8, 2.8, 3.0], "900 K": [2.9, 2.9, 2.9, 3.0]}, "highest_power_factor_over_relaxation_time_1e10_W_per_m_K2_s": {"300 K": 12, "600 K": 30, "900 K": 41}, "doping_at_that_power_factor_per_cm3": {"300 K": 4e+20, "600 K": 9e+20, "900 K": 1e+21}, "seebeck_coefficient_at_that_power_factor_microvolt_per_K": {"300 K": 126, "600 K": 154, "900 K": 192}, "gap_of_these_bands_eV": 2.14}, "structure": {"cell": {"a": 5.873, "c": 10.936}, "sites": [["Mg", "2a", 0, 0, 0], ["In", "2b", 0, 0, 0.5], ["Ga", "2c", 0, 0.5, 0.25], ["Se", "8g", 0.2461, 0.2509, 0.8594]], "relaxed_in": "r²SCAN+rVV10", "starting_structure": "a calculated one from the Alexandria database"}, "ground_state": {"method": "r²SCAN+rVV10", "program": "dft", "energy_above_hull_meV_per_atom": 7, "magnetic_order": "none"}, "notes_on_the_results": {"notes": ["The bands have a gap of 2.14 eV, against a gap of 2.26 eV without spin–orbit coupling.", "Within 0.3 eV of their top, the valence bands have maxima at Γ (one valley) and at Γ (one valley, 0.02 eV lower).", "The highest power factor is sought among the dopings of 10¹⁷ to 10²¹ per cm³ that give the coefficient the carriers' own sign, and leave the Fermi level within 0.5 eV of the gap. At 900 K it is still rising at one of those limits."]}, "run_times": {"this_property": ["r²SCAN single point, 2 runs (7 atoms): 10 s (4×4×4 k-mesh) and 13 s (200 k-points) on 4 vCPUs (AMD EPYC).", "r²SCAN single point with band energies, 2 runs (7 atoms, 4×4×4 k-mesh): 11 s (bands at 18 k-points) and 17 s (bands at 62 k-points) on 4 vCPUs (AMD EPYC).", "r²SCAN+SOC single point with band energies, 3 runs (7 atoms, 4×4×4 k-mesh): from 16 s (bands at 34 k-points) to 26 s (bands at 120 k-points) on 16 vCPUs (AMD EPYC), summing to 61 s.", "r²SCAN+SOC single point with band energies (7 atoms, 4×4×4 k-mesh, bands at 3 k-points): 11 s on 4 vCPUs (AMD EPYC).", "BoltzTraP2, band interpolation and Boltzmann transport (7 atoms, 14 bands, 208 irreducible k-points): 14 s on 4 vCPUs (AMD EPYC).", "BoltzTraP2, band interpolation and search for valleys (7 atoms, 14 bands, 208 irreducible k-points): 11 s on 4 vCPUs (AMD EPYC).", "Together these used 22 vCPU-minutes."]}}